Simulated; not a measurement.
{"formula": "LaPd3Pt2", "space_group": "P6/mmm", "property": "optical response and colour of a metal", "method": {"name": "r²SCAN", "program": "dft", "known_error": "In our tests on 21 metals, its reflectance near 633 nm missed the measured one by 4 percentage points in the median, but by 19 to 28 in copper, TiN and AuAl₂, and in an earlier test by 38 in VN."}, "notes": ["The spectrum is that of independent particles, without local fields or spin–orbit coupling. The free electrons' damping isn't calculated, but taken as 0.1 eV. The transitions between bands are smeared by 0.1 eV, and their lifetimes, which would smooth peaks and dips, are left out.", "A reflectance is a flat surface's at normal incidence, and the colour is that of its mirror reflection in daylight. They and ε are means over polarisations. The film is free-standing and has that mean ε, and the sunlight is AM1.5G. The sphere is far smaller than the wavelength, and a value for a range is a mean over photon energy.", "r²SCAN misplaces the f levels of La, so the transitions from or to them are unreliable.", "The lowest plasmon is taken as the first energy at which ε₁ rises through zero with an ε₂ under 2, or under 5 if that zero is sharp. The strongest peak of energy loss can lie far higher."], "values": {"unscreened_plasma_energy_of_free_electrons_eV": 4.52, "least_unscreened_plasma_energy_over_polarisations_eV": 3.48, "polarisation_of_plasmon_and_onset": "along c", "lowest_plasmon_eV": 7.55, "interband_onset_eV": null, "reflectance_percent": {"450 nm": 59, "550 nm": 64, "633 nm": 63, "650 nm": 63}, "permittivity_at_633_nm": {"ε1": -4.8, "ε2": 26}, "interband_ε2": {"0.5 eV": 39, "0.75 eV": 32, "1 eV": 31, "1.25 eV": 34, "1.5 eV": 32, "2 eV": 26, "3 eV": 12, "5 eV": 7.5}, "plasmonic_quality_−ε1/ε2_at_633_nm": 0.18, "colour_CIELAB": {"L*": 83, "a*": 0, "b*": 3, "C*": 3}, "sunlight_absorbed_by_an_opaque_piece_percent": 37, "daylight_through_a_10_nm_film_percent": 20, "width_of_hyperbolic_range_eV": 0.0, "absorption_of_a_small_sphere_in_water_um2_per_um3": {"400 to 700 nm": 14, "700 to 1350 nm": 3.6}, "mean_interband_ε2_from_800_to_2500_nm": 33}, "structure": {"cell": {"a": 5.407, "c": 4.402}, "sites": [["La", "1a", 0, 0, 0], ["Pd", "3g", 0.5, 0, 0.5], ["Pt", "2c", "1/3", "2/3", 0]], "relaxed_in": "r²SCAN", "starting_structure": "a calculated one from the Alexandria database"}, "ground_state": {"method": "r²SCAN", "program": "dft", "energy_above_hull_meV_per_atom": 45, "magnetic_order": "none"}, "notes_on_the_results": {"notes": ["The free electrons' plasma energy is 4.52 eV (3.5 across c and 6.1 along c). The plasmon is given for light polarised along c, where the crystal conducts best. With the transitions between bands, the lowest plasmon lies at 7.55 eV, where that polarisation's ε₁ rises through zero and ε₂, with the free electrons' part, is 1.8. By axis, the lowest plasmons are: none under 8 eV (a zero at 0.71 eV is too damped) across c and 7.55 eV along c.", "For light polarised along c, the ε₂ of the transitions between bands is already over 1 at 0.3 eV, the lowest energy that is looked at, so no onset is given. A clear window, in which it stays under 1 just above the plasmon, is looked for only where the plasmon lies under 5 eV.", "At 633 nm, by axis, ε is 1.6 + 28i across c and −18 + 22i along c. Depending on the polarisation, it reflects 58% across c and 73% along c, a contrast of 14 points by the unrounded values.", "The absorption of a small sphere of it in water has no strong, clear peak between 0.5 and 5 eV, but rises to 70 μm² per μm³ by 5 eV. The sphere's plasmon needs ε₁ near −3.5 and a small ε₂.", "From 0.72 eV to 2.04 eV, ε₁ is negative for one polarisation and positive for another, and that is the widest of several such stretches. But to count as hyperbolic it has to be larger in size than ε₂ in both, and no such range is 0.05 eV wide. Within that stretch it comes nearest at 1.16 eV, where ε is 16 + 29i across c and −25 + 39i along c."]}, "run_times": {"this_property": ["r²SCAN single point with independent-particle optics (6 atoms, 640 k-points, 121 bands, k·p interpolation between the k-points): 75 s on 4 vCPUs (AMD EPYC)."]}}